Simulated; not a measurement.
{"series": "S (in place of Mo) paired with another guest in Mo", "what_changes": "the other guest", "about": "These values are gathered from the members' own records, and the series may have further members that aren't given here. A pair of members is compared in the methods that have both. The methods disagree on it if two put it in opposite orders, each by more than any stated margin, and it's otherwise too close to tell if one is within that margin. Signs are counted likewise. A percentage is null where the mean size is within the margin. Agreement between methods doesn't show that they're right.", "quantities": [{"quantity": "the greatest binding energy among the forms calculated, positive where the two attract, in eV", "methods_and_checks": ["Plane-wave PAW DFT in VASP 6.6.1, at 0 K and with no zero-point energy, in one periodic supercell of the ideal crystal. The learned potential PET-MAD proposed starts, and r²SCAN relaxed them. PBEsol and RPBE are single points on those structures, scaled to each one's own volume, and might themselves prefer others. All three share r²SCAN's corrections for a denser k-mesh and for elastic images. Against five measured pairs of substitutional metals in Cu and Ag, r²SCAN's mean error is 0.03 eV (29%), and it missed our mark on their differences, so close members may be out of order. It binds six measured pairs with interstitial guests in Nb and Ta 8 to 80% too weakly, which met our mark for two interstitials, and missed it for an interstitial with a substitutional guest. Compounds haven't been checked. In three tests in Al and Cu, a larger cell moved r²SCAN's values by 0.001 to 0.08 eV (2 to 60%)."], "members": [{"member": "Al (in place of Mo)", "note": "r²SCAN's are 5.11 Å apart. Its own record lists doubts.", "r²SCAN": 0.032, "PBEsol": 0.032, "RPBE": 0.025}, {"member": "C (between the sites)", "note": "r²SCAN's are 1.77 Å apart. Its own record lists doubts.", "r²SCAN": 0.941, "PBEsol": 0.971, "RPBE": 0.787}, {"member": "Cl (in place of Mo)", "note": "r²SCAN's are 2.84 Å apart. Its own record lists doubts.", "r²SCAN": 0.96, "PBEsol": 0.683, "RPBE": 0.782}, {"member": "Cu (in place of Mo)", "note": "r²SCAN's are 3.06 Å apart. Its own record lists doubts.", "r²SCAN": 0.275, "PBEsol": 0.278, "RPBE": 0.235}, {"member": "F (off-centre in a vacancy of Mo)", "note": "r²SCAN's are 2.67 Å apart. Its own record lists doubts.", "r²SCAN": 1.281, "PBEsol": 1.109, "RPBE": 1.119}, {"member": "H (between the sites)", "note": "r²SCAN's are 2.18 Å apart.", "r²SCAN": 0.461, "PBEsol": 0.394, "RPBE": 0.458}, {"member": "N (between the sites)", "note": "r²SCAN's are 2.40 Å apart. Its own record lists doubts.", "r²SCAN": 1.082, "PBEsol": 0.993, "RPBE": 1.001}, {"member": "O (between the sites)", "note": "r²SCAN's are 2.39 Å apart. Its own record lists doubts.", "r²SCAN": 1.81, "PBEsol": 1.684, "RPBE": 1.702}, {"member": "Ru (in place of Mo)", "note": "r²SCAN's are 3.00 Å apart.", "r²SCAN": 0.375, "PBEsol": 0.338, "RPBE": 0.323}, {"member": "Ti (in place of Mo)", "note": "r²SCAN's are 2.75 Å apart.", "r²SCAN": 0.092, "PBEsol": 0.058, "RPBE": 0.079}], "agreement": {"margin": 0.02, "all methods": {"on_each_member's_sign": {"agree": 10, "disagree": 0}, "on_each_pair's_order": {"agree": 44, "disagree": 0, "too_close_to_tell": 1}}, "PBEsol against r²SCAN": {"on_each_member's_sign": {"agree": 10, "disagree": 0}, "on_each_pair's_order": {"agree": 44, "disagree": 0, "too_close_to_tell": 1}, "mean_difference": -0.0769, "mean_absolute_difference_as_percent_of_the_mean_size": 11.4, "mean_absolute_difference_in_changes_between_members_as_percent_of_their_mean_size": 15.7}, "RPBE against r²SCAN": {"on_each_member's_sign": {"agree": 10, "disagree": 0}, "on_each_pair's_order": {"agree": 44, "disagree": 0, "too_close_to_tell": 1}, "mean_difference": -0.0798, "mean_absolute_difference_as_percent_of_the_mean_size": 10.9, "mean_absolute_difference_in_changes_between_members_as_percent_of_their_mean_size": 11.8}}}, {"quantity": "the binding energy of the closest form calculated (r²SCAN's lowest of any within 0.15 Å of the least distance), positive where the two attract, in eV", "methods_and_checks": ["Plane-wave PAW DFT in VASP 6.6.1, at 0 K and with no zero-point energy, in one periodic supercell of the ideal crystal. The learned potential PET-MAD proposed starts, and r²SCAN relaxed them. PBEsol and RPBE are single points on those structures, scaled to each one's own volume, and might themselves prefer others. All three share r²SCAN's corrections for a denser k-mesh and for elastic images. Against five measured pairs of substitutional metals in Cu and Ag, r²SCAN's mean error is 0.03 eV (29%), and it missed our mark on their differences, so close members may be out of order. It binds six measured pairs with interstitial guests in Nb and Ta 8 to 80% too weakly, which met our mark for two interstitials, and missed it for an interstitial with a substitutional guest. Compounds haven't been checked. In three tests in Al and Cu, a larger cell moved r²SCAN's values by 0.001 to 0.08 eV (2 to 60%)."], "members": [{"member": "Al (in place of Mo)", "note": "r²SCAN's are 3.07 Å apart. Its own record lists doubts.", "r²SCAN": -0.126, "PBEsol": -0.099, "RPBE": -0.115}, {"member": "C (between the sites)", "note": "r²SCAN's are 1.77 Å apart. Its own record lists doubts.", "r²SCAN": 0.941, "PBEsol": 0.971, "RPBE": 0.787}, {"member": "Cl (in place of Mo)", "note": "r²SCAN's are 2.84 Å apart. Its own record lists doubts.", "r²SCAN": 0.96, "PBEsol": 0.683, "RPBE": 0.782}, {"member": "Cu (in place of Mo)", "note": "r²SCAN's are 2.36 Å apart. Its own record lists doubts.", "r²SCAN": 0.062, "PBEsol": -0.057, "RPBE": -0.016}, {"member": "F (off-centre in a vacancy of Mo)", "note": "r²SCAN's are 2.67 Å apart. Its own record lists doubts.", "r²SCAN": 1.281, "PBEsol": 1.109, "RPBE": 1.119}, {"member": "H (between the sites)", "note": "r²SCAN's are 2.18 Å apart.", "r²SCAN": 0.461, "PBEsol": 0.394, "RPBE": 0.458}, {"member": "N (between the sites)", "note": "r²SCAN's are 2.40 Å apart. Its own record lists doubts.", "r²SCAN": 1.082, "PBEsol": 0.993, "RPBE": 1.001}, {"member": "O (between the sites)", "note": "r²SCAN's are 2.39 Å apart. Its own record lists doubts.", "r²SCAN": 1.81, "PBEsol": 1.684, "RPBE": 1.702}, {"member": "Ru (in place of Mo)", "note": "r²SCAN's are 2.44 Å apart.", "r²SCAN": 0.359, "PBEsol": 0.337, "RPBE": 0.318}, {"member": "Ti (in place of Mo)", "note": "r²SCAN's are 2.47 Å apart.", "r²SCAN": -0.022, "PBEsol": -0.071, "RPBE": -0.047}], "agreement": {"margin": 0.02, "all methods": {"on_each_member's_sign": {"agree": 9, "disagree": 1}, "on_each_pair's_order": {"agree": 43, "disagree": 0, "too_close_to_tell": 2}}, "PBEsol against r²SCAN": {"on_each_member's_sign": {"agree": 9, "disagree": 1}, "on_each_pair's_order": {"agree": 43, "disagree": 0, "too_close_to_tell": 2}, "mean_difference": -0.0864, "mean_absolute_difference_as_percent_of_the_mean_size": 13.8, "mean_absolute_difference_in_changes_between_members_as_percent_of_their_mean_size": 14.5}, "RPBE against r²SCAN": {"on_each_member's_sign": {"agree": 9, "disagree": 0, "too_close_to_tell": 1}, "on_each_pair's_order": {"agree": 44, "disagree": 0, "too_close_to_tell": 1}, "mean_difference": -0.0819, "mean_absolute_difference_as_percent_of_the_mean_size": 11.8, "mean_absolute_difference_in_changes_between_members_as_percent_of_their_mean_size": 10.8}}}]}